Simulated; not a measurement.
{"formula": "La2AuZn3", "space_group": "Pmm2", "property": "electric field gradients and quadrupole couplings", "method": {"name": "r²SCAN", "program": "dft", "known_error": "These runs use's own PAW data, which differ from the ground state's."}, "notes": ["The gradients are for atoms at rest. Vzz is the tensor's principal value of largest size. A coupling is the size of eQVzz/h, for the isotope's tabulated quadrupole moment Q (Stone, IAEA, INDC(NDS)-0833, 2021). A site's number counts its element's sites in the structure's order.", "Spin–orbit coupling is left out, which can move the gradients at and beside Au. In our tests it moved some heavy elements' by next to nothing, and Bi's in Bi₂Se₃ by over half."], "caution": "Some of these results are doubtful; see the notes after them.", "values": {"sites": {"La1": {"Vzz_1e21_V_per_m2": -1.67, "asymmetry": 0.81, "isotope": "139La", "quadrupole_coupling_size_MHz": 8.32, "highest_NQR_line_MHz": 1.66}, "La2": {"Vzz_1e21_V_per_m2": 2.32, "asymmetry": 0.45, "isotope": "139La", "quadrupole_coupling_size_MHz": 11.6, "highest_NQR_line_MHz": 2.43}, "Au": {"Vzz_1e21_V_per_m2": 45.5, "asymmetry": 0.22, "Vzz_axis": "along a", "isotope": "197Au", "quadrupole_coupling_size_MHz": 601, "highest_NQR_line_MHz": 303}, "Zn1": {"Vzz_1e21_V_per_m2": 9.01, "asymmetry": 0.03, "isotope": "67Zn", "quadrupole_coupling_size_MHz": 26.6, "highest_NQR_line_MHz": 7.97}, "Zn2": {"Vzz_1e21_V_per_m2": 8.18, "asymmetry": 0.23, "isotope": "67Zn", "quadrupole_coupling_size_MHz": 24.1, "highest_NQR_line_MHz": 7.16}, "Zn3": {"Vzz_1e21_V_per_m2": 8.55, "asymmetry": 0.05, "isotope": "67Zn", "quadrupole_coupling_size_MHz": 25.2, "highest_NQR_line_MHz": 7.56}}}, "structure": {"cell": {"a": 3.792, "b": 4.568, "c": 8.011}, "sites": [["La", "1a", 0, 0, 0], ["La", "1b", 0, 0.5, 0.4899], ["Au", "1c", 0.5, 0, 0.3323], ["Zn", "1c", 0.5, 0, 0.6704], ["Zn", "1d", 0.5, 0.5, 0.1528], ["Zn", "1d", 0.5, 0.5, 0.8263]], "relaxed_in": "r²SCAN", "starting_structure": "a guess, made by putting other elements into a known structure and scaling its cell"}, "ground_state": {"method": "r²SCAN", "program": "dft", "energy_above_hull_meV_per_atom": 15, "magnetic_order": "none"}, "notes_on_the_results": {"notes": ["By Löwdin's projections in the DFT code, Au's d orbitals hold 9.62 electrons, and dxy + dx²−y² − (dxz + dyz)/2 − dz² is −0.02, with z along the axis of Vzz. These counts move charge from anions to cations, so they compare only between sites with like neighbours, and to about 0.03 electron. A positive imbalance makes Vzz more positive, but uneven p orbitals, which aren't counted, often outweigh it.", "The gradient at Au is less sure than the known error says. Those of linear gold(I) were 11 to 38% too small, and those of square-planar gold(III) up to 1.9 mm/s off, most of all where the measured one is near zero.", "At La1, La2, Zn1, Zn2 and Zn3, a coarser mesh of k-points may change the gradient by up to a quarter, or by 0.04 × 10²¹ V/m² where it is small.", "Where the asymmetry is near 1, Vzz's sign and axis say little."]}, "run_times": {"this_property": ["r²SCAN single point with electric field gradients (6 atoms, 2,912 k-points): 2.6 min on 4 vCPUs (Intel Xeon).", "r²SCAN single point with electric field gradients on a coarser k-mesh as a check (6 atoms, 1,404 k-points): 35 s on 4 vCPUs (Intel Xeon).", "r²SCAN single point (6 atoms, 630 k-points): 1.8 min on 4 vCPUs (Intel Xeon).", "Together these used 20 vCPU-minutes."]}}